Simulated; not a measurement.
{"material": "amorphous Al₅₁Si₂₁Li₁₆Zn₁₂ oxide", "family": "silicate glasses and oxynitrides", "design": {"base": "Al", "second": "Si", "second_percent": 21, "third": "Li", "third_percent": 16, "fourth": "Zn", "fourth_percent": 12, "nitrogen": 0}, "nominal_atomic_percent": {"Al": 21.38, "Li": 6.71, "O": 58.07, "Si": 8.81, "Zn": 5.03}, "method": "One cell of this glass, which learned potentials quenched from the melt and DFT then relaxed. One cell's values scatter about the glass's. Springs kept the hot anions from pairing. So fast a quench leaves more disorder than a real glass has, and the composition may really crystallise or unmix. VASP then calculated the cells in r²SCAN+rVV10 at one k-point, without spin. A cell counts as relaxed if no force is over 0.15 eV/Å. A learned potential proposes how the ions follow a strain or a field, and directions in which it slides are pinned. That can leave one cell's modulus a fifth too high. The moduli are Voigt's averages, an upper bound. Neighbours are counted within 1.32 times the cation's usual distance to its three nearest anions, and their means are over the cations. The mean bond length averages each kind of bond's median. The formation energy is from the elements' crystals and molecules, whose runs had their own cutoff and k-meshes, with no correction. The electrons' responses are plain r²SCAN's. The spectrum is of independent electrons on a finer mesh, with the empty bands raised by HSE06's shift. Tauc's line is fitted where α is 30,000 to 200,000 per cm, and no gap is given where it ends well below the cells' lowest transitions. The index is at 633 nm, from ε∞ in a finite field, with that spectrum's dispersion.", "check_against_measurements": {"summary": "Against measurements on dense films and bulk glasses of oxides and oxynitrides, this method's mean error, and its root-mean-square error in a change, were: density 1% low and 5% (45 cases); Young's modulus 18% low and 21% (29 cases); index 1% high and 3% (34 cases); dielectric constant κ 3% low and 37% (76 cases); Tauc gap 13% low and 23% (31 cases, and 1 with no value). Over amorphous materials of all sorts, they were 1% high and 2% for 50 bond lengths, and 1% high and 13% for 53 coordination numbers. No formation energy or thermal conductivity was compared.", "properties": {"density": {"bar": "met", "least_change_taken_as_resolved": "12%"}, "Young's modulus": {"bar": "missed, with an error in a change of 21% (23% among films), against a bar of 11% and 64% for predicting no change", "least_change_taken_as_resolved": "26%"}, "refractive index": {"bar": "missed, with an error in a change of 4.1% among films, against a bar of 3.5% and 19% for predicting no change", "least_change_taken_as_resolved": "7%"}, "dielectric constant κ": {"bar": "missed, with an error in a change of 37% (45% among films), against a bar of 15% and 90% for predicting no change", "least_change_taken_as_resolved": "57%"}, "Tauc gap": {"bar": "missed, with an error in a change of 23%, against a bar of 9% and 39% for predicting no change", "least_change_taken_as_resolved": "26%"}, "mean bond length": {"bar": "missed, with an error in a change of 2.7% among films, against a bar of 2% and 22% for predicting no change", "least_change_taken_as_resolved": "4%"}, "mean coordination number": {"bar": "missed, with an error in a change of 13% (15% among films), against a bar of 10% and 69% for predicting no change", "least_change_taken_as_resolved": "17%"}}}, "atoms_in_the_cell": {"Al": 22, "Li": 6, "O": 59, "Si": 9, "Zn": 5}, "density_g_per_cm3": 3.012, "youngs_modulus_gpa": 116.135, "mean_coordination": 4.286, "mean_bond_length_angstrom": 1.826, "formation_energy_ev_per_atom": -2.917, "static_dielectric_constant": 7.552, "refractive_index": 1.631, "tauc_gap_ev": 4.999, "bulk_modulus_gpa": 87.383, "shear_modulus_gpa": 45.419, "electronic_dielectric_constant": 2.621, "hse06_gap_between_levels_at_gamma_ev": 4.816, "failures": [], "structure_from_the_learned_potential": {"cubic_cell_side_angstrom": 10.608, "positions_angstrom": {"Al": [[3.892, 5.992, 2.203], [0.496, 4.659, 9.405], [4.416, 8.56, 5.971], [5.031, 4.621, 0.028], [6.101, 5.323, 4.569], [1.113, 7.038, 3.67], [9.814, 9.474, 0.708], [8.803, 8.138, 3.327], [7.013, 5.839, 1.755], [1.745, 8.126, 0.971], [6.006, 1.101, 4.11], [0.025, 1.761, 5.67], [3.577, 1.793, 9.542], [2.229, 3.363, 7.141], [7.63, 8.366, 8.847], [5.336, 9.834, 8.706], [8.168, 5.663, 6.896], [2.181, 3.589, 1.125], [5.774, 6.605, 7.827], [9.162, 5.15, 3.812], [3.978, 9.848, 0.807], [1.612, 0.79, 1.259]], "Li": [[3.5, 5.747, 5.396], [3.718, 1.845, 2.974], [3.335, 5.915, 8.195], [5.02, 7.669, 0.081], [8.487, 0.056, 3.963], [7.314, 0.086, 6.716]], "O": [[0.298, 8.967, 6.632], [7.111, 7.648, 2.883], [4.429, 1.55, 4.982], [5.733, 2.21, 2.766], [6.049, 3.662, 5.159], [10.34, 3.221, 8.83], [2.325, 2.048, 0.15], [3.638, 3.888, 6.189], [6.739, 1.316, 0.58], [1.004, 4.572, 0.394], [7.438, 5.182, 3.367], [8.328, 2.558, 2.178], [9.563, 6.801, 6.564], [3.566, 4.702, 1.013], [3.159, 0.272, 1.926], [2.764, 1.866, 7.928], [2.428, 3.123, 2.788], [7.962, 4.032, 7.722], [9.923, 6.724, 3.496], [6.58, 10.23, 3.419], [4.576, 5.674, 3.784], [5.394, 6.244, 1.146], [5.272, 8.977, 1.584], [4.28, 7.043, 6.866], [9.688, 1.73, 4.203], [0.258, 1.685, 1.842], [8.816, 8.277, 10.17], [9.199, 0.287, 10.505], [0.993, 9.798, 0.786], [1.196, 0.519, 5.481], [4.777, 3.003, 9.875], [8.973, 4.63, 5.491], [2.859, 9.384, 6.086], [5.153, 9.9, 6.971], [2.329, 6.984, 2.333], [8.499, 6.057, 0.922], [1.589, 5.825, 4.867], [5.135, 5.362, 8.962], [7.532, 6.651, 8.283], [6.53, 4.057, 0.979], [4.952, 8.447, 4.312], [4.249, 0.112, 9.785], [8.83, 8.847, 4.928], [5.755, 8.141, 8.973], [6.99, 10.229, 9.215], [10.051, 6.032, 9.275], [5.419, 2.185, 7.281], [8.348, 9.087, 7.403], [0.997, 3.211, 5.893], [0.134, 7.495, 0.791], [7.881, 2.054, 9.07], [9.213, 9.432, 2.314], [1.182, 8.692, 4.164], [1.678, 4.866, 7.979], [9.354, 1.851, 6.881], [3.228, 8.37, 0.144], [6.586, 6.067, 6.109], [7.278, 1.207, 5.244], [10.272, 3.994, 3.114]], "Si": [[7.771, 0.773, 10.074], [6.807, 2.559, 1.62], [4.887, 2.861, 5.935], [9.393, 8.433, 6.379], [5.927, 8.814, 3.059], [1.345, 9.528, 5.516], [8.993, 2.801, 8.145], [9.835, 2.452, 2.75], [9.522, 6.81, 10.566]], "Zn": [[3.554, 0.586, 6.597], [0.486, 5.599, 6.457], [8.004, 2.903, 5.476], [6.167, 3.408, 8.533], [1.535, 3.969, 4.128]]}}, "structure_relaxed_by_dft": {"cubic_cell_side_angstrom": 10.597, "positions_angstrom": {"Al": [[3.885, 5.989, 2.209], [0.508, 4.667, 9.395], [4.42, 8.543, 5.957], [5.019, 4.617, 0.044], [6.092, 5.315, 4.573], [1.105, 7.035, 3.664], [9.799, 9.467, 0.698], [8.797, 8.136, 3.318], [7.006, 5.848, 1.769], [1.741, 8.119, 0.969], [6.006, 1.095, 4.105], [0.044, 1.768, 5.675], [3.572, 1.786, 9.533], [2.244, 3.371, 7.146], [7.616, 8.364, 8.845], [5.322, 9.823, 8.685], [8.167, 5.673, 6.902], [2.175, 3.582, 1.122], [5.773, 6.594, 7.823], [9.158, 5.149, 3.8], [3.973, 9.832, 0.794], [1.603, 0.789, 1.253]], "Li": [[3.49, 5.75, 5.404], [3.719, 1.816, 2.976], [3.309, 5.961, 8.198], [5.017, 7.651, 0.069], [8.486, 0.058, 3.968], [7.266, 0.071, 6.713]], "O": [[0.284, 8.997, 6.62], [7.111, 7.634, 2.861], [4.434, 1.541, 4.986], [5.713, 2.206, 2.768], [6.063, 3.657, 5.161], [10.33, 3.23, 8.835], [2.315, 2.045, 0.146], [3.647, 3.879, 6.184], [6.731, 1.308, 0.587], [0.993, 4.566, 0.406], [7.431, 5.176, 3.377], [8.308, 2.554, 2.199], [9.554, 6.801, 6.558], [3.551, 4.7, 1.025], [3.147, 0.256, 1.917], [2.766, 1.864, 7.919], [2.414, 3.083, 2.776], [7.966, 4.036, 7.704], [9.909, 6.723, 3.484], [6.578, 10.218, 3.405], [4.572, 5.658, 3.784], [5.386, 6.234, 1.157], [5.274, 8.966, 1.563], [4.282, 7.031, 6.861], [9.704, 1.733, 4.207], [0.239, 1.671, 1.824], [8.795, 8.266, 10.174], [9.19, 0.285, 10.474], [0.987, 9.786, 0.775], [1.237, 0.54, 5.481], [4.763, 2.997, 9.885], [9.006, 4.639, 5.492], [2.856, 9.347, 6.069], [5.151, 9.89, 6.949], [2.329, 6.984, 2.333], [8.484, 6.03, 0.914], [1.582, 5.817, 4.855], [5.139, 5.349, 8.961], [7.527, 6.647, 8.287], [6.521, 4.052, 0.985], [4.953, 8.431, 4.297], [4.239, 0.11, 9.77], [8.81, 8.839, 4.918], [5.742, 8.131, 8.953], [6.971, 10.214, 9.21], [10.045, 6.033, 9.257], [5.442, 2.182, 7.285], [8.328, 9.081, 7.4], [0.998, 3.237, 5.9], [0.135, 7.481, 0.79], [7.867, 2.059, 9.063], [9.203, 9.432, 2.307], [1.16, 8.695, 4.147], [1.685, 4.861, 7.982], [9.357, 1.857, 6.876], [3.219, 8.354, 0.129], [6.588, 6.061, 6.104], [7.283, 1.208, 5.235], [10.264, 3.994, 3.101]], "Si": [[7.757, 0.772, 10.06], [6.793, 2.557, 1.625], [4.901, 2.852, 5.937], [9.378, 8.43, 6.374], [5.925, 8.802, 3.041], [1.346, 9.526, 5.504], [8.986, 2.802, 8.145], [9.825, 2.448, 2.748], [9.508, 6.796, 10.556]], "Zn": [[3.521, 0.577, 6.571], [0.421, 5.48, 6.395], [8.01, 2.906, 5.484], [6.153, 3.429, 8.536], [1.554, 3.974, 4.109]]}}, "run_times": ["melt and quench on the learned potential PET-MAD-S 1.6 (with VASP's single points, to correct its pressure), 6 runs (97 to 101 atoms): 9,764 to 11,131 s each on 4 vCPUs (AMD EPYC).", "r²SCAN+rVV10 relaxation in VASP, 6 runs (97 to 101 atoms): 378 to 949 s each on 16 vCPUs (AMD EPYC, Intel Xeon).", "r²SCAN response to a field in VASP, 4 runs (97 to 101 atoms): 651 to 940 s each on 16 vCPUs (AMD EPYC, Intel Xeon).", "r²SCAN+rVV10 force constants in VASP, 4 runs (97 to 101 atoms): 861 to 1,508 s each on 16 vCPUs (AMD EPYC).", "r²SCAN+rVV10 elastic constants in VASP, 6 runs (97 to 101 atoms): 1,236 to 2,686 s each on 16 vCPUs (AMD EPYC).", "HSE06 levels in VASP, 4 runs (97 to 101 atoms): 100 to 163 s each on 16 vCPUs (AMD EPYC).", "r²SCAN optical spectrum in VASP, 4 runs (97 to 101 atoms): 306 to 651 s each on 16 vCPUs (AMD EPYC, Intel Xeon)."]}